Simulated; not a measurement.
{"formula": "Ag2GaAlO4", "space_group": "P-3m1", "property": "Seebeck coefficient against doping and temperature", "of": {"carriers": "holes"}, "method": {"name": "Boltzmann equation at a constant relaxation time, on HSE06's bands with spin–orbit coupling, as our own script fitted them to its levels and r²SCAN's", "program": "The DFT code and BoltzTraP2 26.3.1", "known_error": "In our only tests with gaps over 1 eV in r²SCAN, on three oxides and TiCoSb, whose gaps reach 2.2 eV, it fell short of all 14 measured coefficients, typically by a third. Our checks add no k-points between the lines that a note describes, so a value can occasionally be off by several times what they show, above all where many bands cross near an edge, as in a supercell."}, "notes": ["Each mass is that of one parabolic band with as many holes and the same conductivity or Seebeck coefficient.", "The values without an axis are for grains of all orientations side by side.", "While one sign of carrier conducts, the coefficient depends on how the relaxation time changes with energy, and not on its length. The second set of values has scattering in proportion to the density of states, which in doped crystals missed measurements by more, nearly always falling short, and sometimes had the wrong sign.", "Doping only moves the Fermi level in the static crystal's bands, which is crude at 10²¹ per cm³. Phonon drag and polarons are left out, and whether the crystal can be so doped or so heated isn't calculated.", "The remaining notes are on the crystal's structure and ground state.", "r²SCAN puts Cu's and Ag's filled d levels too high, so such a compound's gap is typically 0.8 to 1.5 eV too narrow, and can close."], "caution": "Some of these results are doubtful; see the notes after them.", "values": {"net_doping_per_cm3": [1e+18, 1e+19, 1e+20, 1e+21], "seebeck_coefficient_microvolt_per_K": {"300 K": [779, 581, 382, 186], "600 K": [835, 636, 438, 239], "900 K": [864, 666, 467, 268]}, "seebeck_coefficient_with_scattering_by_density_of_states_microvolt_per_K": {"300 K": [784, 586, 388, 203], "600 K": [860, 662, 463, 266], "900 K": [893, 694, 496, 296]}, "seebeck_coefficient_by_axis_microvolt_per_K": {"a": {"300 K": [781, 583, 385, 188], "600 K": [836, 638, 439, 240], "900 K": [866, 667, 469, 269]}, "c": {"300 K": [772, 573, 375, 177], "600 K": [830, 632, 433, 235], "900 K": [858, 660, 462, 262]}}, "conductivity_over_relaxation_time_1e18_per_ohm_m_s": {"300 K": [0.014, 0.14, 1.4, 14], "600 K": [0.014, 0.14, 1.4, 14], "900 K": [0.015, 0.15, 1.5, 15]}, "conductivity_over_relaxation_time_by_axis_1e18_per_ohm_m_s": {"a": {"300 K": [0.016, 0.16, 1.6, 16], "600 K": [0.017, 0.17, 1.7, 17], "900 K": [0.017, 0.17, 1.7, 17]}, "c": {"300 K": [0.01, 0.1, 1.0, 9.8], "600 K": [0.0096, 0.096, 0.96, 9.5], "900 K": [0.0096, 0.096, 0.96, 9.6]}}, "fermi_level_below_the_valence_band_top_eV": {"300 K": [-0.18, -0.12, -0.06, 0.01], "600 K": [-0.4, -0.28, -0.16, -0.03], "900 K": [-0.62, -0.44, -0.26, -0.07]}, "conductivity_mass_in_electron_masses": {"300 K": [2.0, 2.0, 2.0, 2.0], "600 K": [2.0, 2.0, 2.0, 2.0], "900 K": [1.9, 1.9, 1.9, 1.9]}, "seebeck_mass_in_electron_masses": {"300 K": [9.1, 9.1, 9.1, 8.5], "600 K": [7.0, 7.0, 7.0, 6.7], "900 K": [5.9, 5.9, 5.9, 5.6]}, "highest_power_factor_over_relaxation_time_1e10_W_per_m_K2_s": {"300 K": 49, "600 K": 82, "900 K": 110}, "doping_at_that_power_factor_per_cm3": {"300 K": 1e+21, "600 K": 1e+21, "900 K": 1e+21}, "seebeck_coefficient_at_that_power_factor_microvolt_per_K": {"300 K": 186, "600 K": 239, "900 K": 268}, "gap_of_these_bands_eV": 2.41}, "structure": {"cell": {"a": 2.931, "c": 12.349}, "sites": [["Ag", "2d", "1/3", "2/3", 0.253], ["Ga", "1a", 0, 0, 0], ["Al", "1b", 0, 0, 0.5], ["O", "2d", "1/3", "2/3", 0.0827], ["O", "2d", "1/3", "2/3", 0.4238]], "relaxed_in": "r²SCAN", "starting_structure": "a calculated one from the Open Quantum Materials Database"}, "ground_state": {"method": "r²SCAN", "program": "dft", "energy_above_hull_meV_per_atom": 8, "magnetic_order": "none"}, "notes_on_the_results": {"notes": ["The bands are r²SCAN's, corrected by a fit to HSE06's own levels at 46 k-points. Near the edges the fit misses a point that is left out of it by about 1 meV, on average.", "The bands have a gap of 2.41 eV, against a gap of 1.49 eV in r²SCAN with spin–orbit coupling.", "The sums count the calculated bands' states within 1.2 eV of the band edges, with BoltzTraP2's limit on the Fermi function's argument (fd._FD_XMAX) set to 60. For the second set, our script finds the mean squared velocity at each energy in bins of 0.005 meV, on up to eight randomly shifted k-meshes.", "BoltzTraP2 interpolated the bands from 3,316 k-points that symmetry leaves distinct, and misses further points near the edges by about 1 meV. The crystal's lattice planes lie up to 12.3 Å apart, so each k-point near a band edge was put on a line of 16 across the zone, at right angles to those planes. As a check, the sums were repeated with lines of half as many, and with a Fourier series that is smoother from one line to the next, each time with other random shifts. That changes the given tables of Seebeck coefficients and conductivities by 1% or less, with a coefficient's size taken as at least 86 μV/K and at most 500.", "The highest power factor is sought among the dopings of 10¹⁷ to 10²¹ per cm³ that give the coefficient the carriers' own sign, and leave the Fermi level within 0.5 eV of the gap. At 300, 600 and 900 K it is still rising at one of those limits."]}, "run_times": {"this_property": ["r²SCAN+SOC single point with band energies, 21 runs (8 atoms, 128 k-points): from 10 s (bands at 48 k-points) to 1.8 min (bands at 179 k-points) on 16 vCPUs, summing to 16 min.", "r²SCAN+SOC single point with band energies, 3 runs (8 atoms, 128 k-points): from 13 s (bands at 4 k-points) to 17 s (bands at 14 k-points) on 4 vCPUs (AMD EPYC), summing to 43 s.", "Gaussian-process model of a hybrid's correction to the bands, 3 runs: 1 to 2 s each on 4 vCPUs (AMD EPYC), summing to 5 s.", "HSE06+SOC single point with band energies, 2 runs (8 atoms, 72 k-points, light settings): 45 s (bands at 14 k-points) and 48 s (bands at 18 k-points) on 16 vCPUs (AMD EPYC).", "BoltzTraP2, band interpolation and Boltzmann transport, 3 runs (8 atoms, 4 bands): from 25 s (1,680 irreducible k-points) to 2.2 min (3,316 irreducible k-points) on 4 vCPUs (AMD EPYC), summing to 4.5 min.", "Together these used 5.1 vCPU-hours."]}}